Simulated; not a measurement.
{"formula": "C14H8CuF4N4O4", "space_group": "P-1", "property": "Bader charges", "method": {"name": "r²SCAN+rVV10, with Bader's analysis of the density", "program": "our DFT code", "known_error": "In our tests on over 100 crystals, our DFT code's and VASP's mean charges of an element differed by 0.01 e in the median, and by about 0.3 e at most, in perchlorates, where our DFT code's match a calculation with all the electrons."}, "notes": ["Sites are numbered by element in the order of the structure's list, and are given only where an element's atoms differ by 0.05 e or more.", "A Bader charge is not an oxidation state: in a salt it's usually smaller, and in an alloy it also counts how the atoms share the space.", "Our own script averages the atoms' charges, and gives any maximum of the density on a bond between two like atoms of a non-metal or metalloid to those atoms.", "The remaining notes are on the crystal's structure and ground state.", "r²SCAN binds monovalent Cu in oxides too weakly against divalent Cu and the metal, by about 0.1 eV for each Cu atom in our test against measurement. So it makes Cu₂O unstable against CuO and Cu, though the real one is stable.", "Without a U, the gap in r²SCAN+rVV10 of a compound with moments on an open d shell can be several times too narrow.", "r²SCAN+rVV10 can choose the wrong magnetic order, or give one to a crystal that really has none."], "caution": "The crystal's structure or ground state is in some doubt; see the notes after the results.", "structure": {"cell": {"a": 7.016, "b": 7.125, "c": 7.538, "alpha": 85.08, "beta": 77.52, "gamma": 78.66}, "sites": [["Cu", "1a", 0, 0, 0], ["C", "2i", -0.0031, 0.2036, 0.6477], ["C", "2i", 0.1757, 0.2901, 0.0348], ["C", "2i", 0.2766, 0.8285, 0.434], ["C", "2i", 0.2784, 0.9043, 0.2614], ["C", "2i", 0.3399, 0.4022, 0.0157], ["C", "2i", 0.4256, 0.4798, 0.8494], ["C", "2i", 0.4175, 0.4248, 0.1655], ["O", "2i", 0.0201, 0.3347, 0.1482], ["O", "2i", 0.216, 0.1488, 0.9318], ["N", "2i", 0.1021, 0.7611, 0.4883], ["N", "2i", 0.106, 0.8839, 0.2115], ["H", "2i", 0.0511, 0.7051, 0.6159], ["H", "2i", 0.1396, 0.2404, 0.6425], ["H", "2i", 0.3837, 0.8134, 0.5195], ["H", "2i", 0.3923, 0.9667, 0.1703], ["F", "2i", 0.3584, 0.4636, 0.6997], ["F", "2i", 0.3422, 0.3502, 0.3295]], "relaxed_in": "r²SCAN+rVV10", "starting_structure": "a measured one from the Crystallography Open Database"}, "values": {"mean_charges_e": {"Cu": 1.17, "C": 0.71, "O": -1.23, "N": -1.33, "H": 0.23, "F": -0.68}, "charges_of_unlike_sites_e": {"C1": 1.09, "C2": 1.8, "C3": 0.39, "C4": 0.42, "C5": 0.07, "C6": 0.61, "C7": 0.57, "O1": -1.26, "O2": -1.2, "N1": -1.36, "N2": -1.3, "H1": 0.55, "H2": 0.16, "H3": 0.12, "H4": 0.11}, "mean_basin_volumes_Å3": {"Cu": 12.6, "C": 8.5, "O": 15.8, "N": 13.6, "H": 5.1, "F": 14.8}}, "ground_state": {"method": "r²SCAN+rVV10", "program": "our DFT code", "energy_above_hull_meV_per_atom": 275, "magnetic_order": "ferromagnetic", "kind_of_order_is_decided_in_this_method": false}, "notes_on_the_results": {"notes": ["The basins leave out 3% of the cell, where the density is under 0.001 electrons per bohr³.", "The remaining notes are on the crystal's structure and ground state.", "Its volume ends 7% smaller than in the measured structure from which it began. The calculation leaves out thermal and zero-point expansion.", "The magnetic order is undecided, since the lowest states are too close to rank with confidence. The spins lie 7.0 Å or more apart and hardly couple, so they would be paramagnetic at all but the lowest temperatures."]}, "run_times": {"this_property": ["Our DFT code, r²SCAN+rVV10 single point with Bader charges (35 atoms, 120 k-points, spin-polarised): 88 s on 16 vCPUs (AMD EPYC)."]}}